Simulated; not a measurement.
{"formula": "CaMg(CO3)2", "space_group": "R-3", "property": "point defect", "of": {"defect": "Ca vacancy"}, "method": {"name": "r²SCAN supercell at one k-point, searched from several starting structures in PBEsol, corrected for its size, and set against HSE06's band edges", "program": "VASP 6.6.1, with our DFT code for the band edges and the permittivity, and pydefect 0.10.1 for the correction", "known_error": "This sort of defect wasn't checked systematically, but donors' levels deeper than 0.1 eV were 0.4 eV from measured ones on average, and anion vacancies' 0.6 eV, and localised holes were up to 0.8 eV too deep; formation energies were 0.5 eV off for Schottky and Frenkel pairs, nearly all in halides, and a like calculation of neutral oxygen vacancies was 0.8 eV off."}, "notes": ["Charges from +2 to −2 were calculated, in a supercell of 80 atoms whose images lie 9.6 Å apart. There, at one mean-value k-point, away from Γ, VASP relaxed 28 defect structures with PBEsol, and then, with r²SCAN, the best at each charge that the defect held. A relaxation stops, often at its first step in the second functional, once it is predicted to gain under 4 meV more in the first or 8 meV in the second, and that gain is counted. One that runs out of steps may have up to 50 meV left. The size correction (after Kumagai and Oba) uses a static permittivity of 6.4 to 8.0 by axis.", "The remaining notes are on the crystal's structure and ground state.", "The gap in r²SCAN is typically 20 to 30% too narrow, by our tests."], "caution": "Some of these results are doubtful; see the notes after them.", "structure": {"cell": {"a": 4.81, "c": 15.937}, "sites": [["Ca", "3a", 0, 0, 0], ["Mg", "3b", 0, 0, 0.5], ["C", "6c", 0, 0, 0.2427], ["O", "18f", 0.0342, 0.2826, 0.2437]], "relaxed_in": "r²SCAN", "starting_structure": "a measured one from the Crystallography Open Database"}, "values": {"host_band_gap_eV": 7.21, "stable_charges": null, "transition_levels": [{"charges": "0/-1", "above_valence_band_eV": null, "below_conduction_band_eV": null}, {"charges": "-1/-2", "above_valence_band_eV": 2.76, "below_conduction_band_eV": 4.45, "kind": "hole localised at the defect"}], "formation_energy_with_fermi_level_at_valence_band_top_eV": {"+2": 3.22, "0": null, "-1": 4.82, "-2": 7.59}, "formation_energy_with_fermi_level_in_mid_gap_eV": 0.38, "growth_for_these_energies": {"favours_the_defect": "most", "chemical_potentials_from_elements_at_0_K_eV": {"Ca": -7.03}, "in_equilibrium_with": ["O₂ gas at 1000 K and 1 bar", "solid MgCO₃ from the Materials Project", "solid CO₂ from the Materials Project"]}, "opposite_growth": {"chemical_potentials_from_elements_at_0_K_eV": {"Ca": -4.42}, "in_equilibrium_with": ["elemental C", "solid CaCO₃ from the Materials Project", "solid MgO from the Materials Project"], "adds_to_formation_energy_eV": 2.62}, "unpaired_electrons": {"-1": 1, "-2": 0}, "capture_of_a_carrier": {"charge_before": -1, "captures": "electron", "zero_phonon_line_eV": 4.45, "relaxation_energy_eV": 1.41, "mean_phonon_energy_meV": 102, "huang_rhys_factor": 13.9, "classical_barrier_to_nonradiative_capture_eV": 1.63, "emission_peak_if_radiative_eV": 3.03, "emission_width_at_300_K_eV": 0.91}}, "ground_state": {"method": "r²SCAN", "program": "our DFT code", "energy_above_hull_meV_per_atom": 0, "magnetic_order": "none"}, "notes_on_the_results": {"notes": ["Aligned by the mean electrostatic potential, HSE06's valence-band top lies 0.92 eV below r²SCAN's, and its conduction-band bottom 0.47 eV above r²SCAN's, whose gap is 5.83 eV with the supercell's settings. Unless it is said below, a deep level stays put while those edges move, so its depth changes by that edge's shift.", "At the level (−1/−2) the hole is localised on a pair of O that were 2.23 Å apart. Its energy is taken from the orbital that it empties, in the distorted cell with that orbital filled, since r²SCAN would spread it out, and moves with the valence-band top from r²SCAN to HSE06.", "At a charge of −2, its 6 nearest O (at first 2.38 Å away) move about 0.15 Å outwards. At a charge of +2, with two unpaired electrons and 98% of the atoms' spin on two O, one O atom nearby moves 2.0 Å, into the empty site, and then has 1 O at 1.21 Å. At a charge of −1 the defect has the localised hole. It is shared by two O, which close from 2.23 to 2.10 Å and hold 62% and 27% of its orbital.", "At a charge of 0 it or the atoms near it can rearrange, but the best such structure that was found misses being stable by 0.64 eV where it comes nearest: one O atom nearby moves 2.1 Å towards the site, and then has 1 C at 1.25 Å, while one other O atom moves 2.0 Å, and two O have formed a bond of 1.49 Å.", "At a charge of −1 the defect can capture an electron from the conduction-band bottom, which frees 4.45 eV. The atoms then move, by 2.4 amu^½ Å in mass-weighted distance, and give 1.41 eV to phonons, so the emission peaks at 3.03 eV. Of that relaxation, 0.46 eV is the correction for the cell's size, mostly for the ions' polarisation beyond it. The motion and its forces are only those within the cell. By the forces that set off that motion, the phonons' mean energy is 102 meV, and so the Huang–Rhys factor is 14. That makes the band 0.89 eV wide at half its height in the cold, and 0.91 eV at 300 K. The two states' parabolas cross 1.6 eV up, which is the classical barrier to capture without light. Any error in HSE06's gap passes into these energies. Stiff modes rule the phonons' mean energy, so the Huang–Rhys factor is a lower bound. The electron is taken from its band's edge, though by this method it first traps itself in this crystal, by 1.54 eV, which would lower the zero-phonon line by as much. In our tests in GaN, this method's emission peaks were 0.15 to 0.9 eV too low.", "At a charge of +2 at least one starting structure didn't settle, or rearranged the whole cell, and is left out. At a charge of 0 or above, the vacancy's holes can bond the anions around it in many ways. So further starting structures brought those anions together, or moved one towards the empty site. The most promising new structures, if any, were also relaxed in r²SCAN, and count where it finds them clearly lower. A still lower one isn't ruled out.", "These further numbers aren't settled. A state at a charge of +1 isn't counted, since this method can't put a further, loosely held hole on the same footing as the trapped first one. If it is counted, then by r²SCAN's own states, at +2, +1, 0, −1 and −2, without the trapped one, (+2/+1) lies 0.49 eV above the valence-band top, (+1/0) lies 1.22 eV above the valence-band top, (0/−2) lies 1.33 eV above the valence-band top and the metastable (0/−1) lies 1.47 eV above the valence-band top. A carrier in a wide orbital is counted from its band edge there, and moves with it from r²SCAN to HSE06. The energy of so spread a hole depends on the cell. At its one k-point, the perfect crystal's highest filled level lies 0.02 eV below the valence-band top.", "By this method a hole also traps itself in the perfect crystal, by 1.05 eV, so no more than the rest of its depth binds it to the defect. Whether a charge more positive than 0 is stable isn't known, since that turns on an energy that this method can't give.", "These numbers aren't settled, and are only for information. The charges that came out stable are +2, −1 and −2. With the Fermi level at the valence-band top, the formation energy came out at 4.57 eV or less at a charge of 0. A bound isn't a run's energy, but that of the next charge with a weakly bound carrier added. Counted from the valence-band top, the runs put the level (+2/−1) at 0.54 eV.", "O₂ is taken as no richer than at 1000 K and 1 bar, and all else is at 0 K. With the Fermi level less than 3.42 eV below the conduction-band bottom its energy is below zero, so it would form until it had pushed the Fermi level back.", "The size correction reaches 1.6 eV, so the energy at a charge of −2 is less sure. Each charge's spin was chosen at a k-point that splits degenerate levels, and in PBEsol unless another came close there, so a higher one may be the true one. Only the nearest neighbours are listed, so longer bonds may be left out. HSE06 often makes so wide a gap too narrow, by a few tenths of an eV or, in the widest, by over 2 eV, so levels may lie further from one edge or both than is given, and one just inside the true gap may be missed. The edges' error also passes into the formation energies of charged states, and of those with a shallow or localised carrier."]}, "run_times": {"this_property": ["Our DFT code, r²SCAN single point (10 atoms, 98 k-points): 5 s on 4 vCPUs (AMD EPYC).", "Our DFT code, HSE06 single point with band energies (10 atoms, 4×4×4 k-mesh, bands at 3 k-points): 19 s on 16 vCPUs (AMD EPYC).", "Our DFT code, r²SCAN single point with band energies (10 atoms, 196 k-points, bands at 4 k-points): 6 s on 4 vCPUs (AMD EPYC).", "Our DFT code, r²SCAN DFPT Γ-point phonons, permittivity and Born charges with their ground state (10 atoms, 98 k-points, further k-points of its own for the field's response): 12 s on 16 vCPUs (AMD EPYC).", "pydefect, finite-size charge corrections, 29 runs: 2 to 4 s each on 4 vCPUs, summing to 69 s.", "Its runs, timed or not, include those on the perfect crystal, and any on an element, but not those behind its hull of competing phases."]}}